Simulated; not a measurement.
{"formula": "Pd3Pt3Ag2", "space_group": "C2/m", "property": "relaxed structure and formation energy", "method": {"name": "r²SCAN", "program": "dft", "known_error": "On alloys and other crystals with few anions or none in our tests, it missed measured formation enthalpies by 0.05 eV per atom and volumes by 1.5% on average. Its competing phases and elements may have used any of our builds. Put on one zero, their energies agreed within 0.13 meV per atom in nine of ten, but about one magnetic run in fifty ended in another state."}, "notes": ["A learned potential took the relaxation's first steps, and DFT finished it. No distortion of lower symmetry was looked for, except any that an order of spins or orbitals brings, so the crystal may be unstable against one.", "The values with spin–orbit coupling rest on a further run, with no atom moved. All the others leave it out.", "The hull is built from a list of measured and predicted phases of these elements, in the same method. Most of those were relaxed by a learned potential and then loosely by DFT, which in a few left the potential's cell as it was.", "In our tests the cohesive energies of 22 transition metals missed by 0.4 eV per atom on average, and a compound carries its elements' errors in proportion.", "The states at the Fermi level are averaged over about 0.1 eV.", "A label such as Pd1 counts that element's sites, in the structure's order.", "The formation energy is relative to fcc Pd (ferromagnetic in r²SCAN, unlike the real metal; the moments lower that metal by about 10 meV per Pd atom), fcc Pt and fcc Ag.", "Our list of phases has no other structure of this formula, so none was compared.", "This is the lowest state found from ten collinear starts."], "values": {"formation_energy_eV_per_atom": -0.017, "energy_above_hull_meV_per_atom": 45, "cohesive_energy_eV_per_atom": 4.4, "band_gap_eV": 0.0, "states_at_fermi_level_per_eV_per_atom": 1.19, "unenhanced_sommerfeld_coefficient_mJ_per_K2_per_mol_of_atoms": 2.81, "density_g_per_cm3": 14.94, "volume_Å3_per_atom": 15.56, "magnetic_order": "none", "formation_energy_with_spin_orbit_eV_per_atom": -0.018, "band_gap_with_spin_orbit_eV": 0.0, "states_at_fermi_level_with_spin_orbit_per_eV_per_atom": 1.07, "dimensions_of_bonding": 3, "is_polar": false, "nearest_neighbours_Å": {"Pt–Pt": 2.64, "Ag–Ag": 2.78, "Pd–Pt": 2.78}, "neighbours": {"Pd1": "6 Pt (2 at 2.78 and 4 at 2.79 Å), 2 Ag at 2.78 Å and 4 Pd at 2.81 Å [cuboctahedron]", "Pd2": "5 Pt (2 at 2.78, 2 at 2.83 and 1 at 2.85 Å), 4 Ag (2 at 2.80 and 2 at 2.82 Å) and 3 Pd at 2.81 Å [cuboctahedron]", "Pt1": "4 Pt at 2.77 Å, 6 Pd (2 at 2.78 and 4 at 2.83 Å) and 2 Ag at 2.79 Å [cuboctahedron]", "Pt2": "3 Pt (1 at 2.64 and 2 at 2.77 Å), 5 Pd (2 at 2.78, 2 at 2.79 and 1 at 2.85 Å) and 4 Ag (2 at 2.84 and 2 at 2.86 Å) [cuboctahedron]", "Ag": "2 Ag at 2.78 Å, 5 Pd (1 at 2.78, 2 at 2.80 and 2 at 2.82 Å) and 5 Pt (1 at 2.79, 2 at 2.84 and 2 at 2.86 Å) [cuboctahedron]"}, "lowest_mixture_of_other_formulas": [{"formula": "Pd2PtAg", "space_group": "Cmmm", "share_of_atoms": 0.6, "formation_energy_eV_per_atom": -0.066, "structure_is_from": "OQMD"}, {"formula": "PtAg", "space_group": "R-3m", "share_of_atoms": 0.2, "formation_energy_eV_per_atom": -0.082, "structure_is_from": "the Materials Project"}, {"formula": "Pd3Pt5", "space_group": "R-3m", "share_of_atoms": 0.2, "formation_energy_eV_per_atom": -0.036, "structure_is_from": "Alexandria"}], "energy_above_that_mixture_meV_per_atom": 45}, "structure": {"cell": {"a": 5.556, "b": 11.144, "c": 4.869, "beta": 124.31}, "sites": [["Pd", "2a", 0, 0, 0], ["Pd", "4h", 0, 0.1259, 0.5], ["Pt", "2b", 0, 0.5, 0], ["Pt", "4h", 0, 0.3816, 0.5], ["Ag", "4g", 0, 0.2497, 0]], "relaxed_in": "r²SCAN", "before_relaxation": {"source": "a calculated one from the Alexandria database", "space_group": "C2/m", "cell": {"a": 5.615, "b": 11.28, "c": 4.902, "beta": 124.43}, "sites": [["Pd", "2a", 0, 0, 0], ["Pd", "4h", 0, 0.1253, 0.5], ["Pt", "2b", 0, 0.5, 0], ["Pt", "4h", 0, 0.3814, 0.5], ["Ag", "4g", 0, 0.2498, 0]]}}, "run_times": {"relaxation_and_ground_state": ["The learned potential PET-MAD, first guess at the structure, which DFT may not use (8 atoms): 9 s on 4 vCPUs (Intel Xeon).", "r²SCAN single point, 16 runs (8 atoms): from 15 s (64 k-points, spin-polarised) to 54 s (280 k-points, spin-polarised, light settings) on 4 vCPUs (AMD EPYC), summing to 8.5 min.", "r²SCAN single point, 8 runs: from 10 s (8 atoms, 720 k-points) to 59 s (8 atoms, 720 k-points, spin-polarised) on 16 vCPUs (AMD EPYC), summing to 4.1 min.", "r²SCAN relaxation, 4 runs (8 atoms): from 17 s (720 k-points, 4 steps) to 64 s (720 k-points, spin-polarised, 4 steps) on 16 vCPUs (AMD EPYC), summing to 2.7 min.", "r²SCAN single point with band energies (8 atoms, 384 k-points, bands at 438 k-points): 14 s on 16 vCPUs (AMD EPYC).", "r²SCAN single point with density of states (8 atoms, 162 k-points, 1,296-point k-mesh for the density of states): 10 s on 16 vCPUs (AMD EPYC).", "r²SCAN+SOC single point with density of states (8 atoms, 162 k-points, 1,296-point k-mesh for the density of states): 43 s on 16 vCPUs (AMD EPYC).", "Together these used 2.7 vCPU-hours."]}}